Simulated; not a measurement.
{"formula": "Ca2Pd3Ge", "space_group": "R-3m", "property": "core-level shift in X-ray photoemission", "of": {"line": "Pd 3d", "reference": "palladium, in space group 225"}, "method": {"name": "r²SCAN without spin–orbit coupling, with a core electron lifted to the Fermi level on one atom in a supercell of 48 atoms, and the valence electrons relaxed (ΔSCF). Our own script subtracts the reference crystal's result", "program": "VASP 6.6.1", "known_error": "In our tests on 43 lines of metals it missed the measured shifts by 0.3 eV on average, and Pd's and Pt's in intermetallics were about 0.6 too high."}, "notes": ["A positive shift is a higher binding energy than the reference's. The initial-state part is from the level's depth in the ground state, and the screening part is positive where the hole is screened less well than in the reference. Satellites, vibrations and surfaces are left out.", "The level's depth is from the crystal's own cell, and the screening part from two runs of the supercell with the same settings, with the hole and without. There the hole's atom is a species of its own, and the others may have softer PAW files.", "The reference was calculated at its measured structure."], "values": {"binding_energy_from_the_fermi_level_eV": 336.55, "binding_energy_shift_eV": 1.47, "initial_state_part_eV": 0.76, "screening_part_eV": 0.71, "counted_from": "the Fermi level", "reference_counted_from": "the Fermi level"}, "structure": {"cell": {"a": 5.614, "c": 12.318}, "sites": [["Ca", "6c", 0, 0, 0.3716], ["Pd", "9d", 0.5, 0, 0.5], ["Ge", "3a", 0, 0, 0]], "relaxed_in": "r²SCAN", "starting_structure": "a calculated one from the Materials Project"}, "ground_state": {"method": "r²SCAN", "program": "our DFT code", "energy_above_hull_meV_per_atom": 0, "magnetic_order": "none"}, "run_times": {"this_property": ["VASP, r²SCAN ground state with its core levels, 2 runs: 15 s (1 atom, 24×24×24 k-mesh) and 58 s (6 atoms, 784 k-points) on 16 vCPUs.", "VASP, r²SCAN ΔSCF core-level binding energy from a ground state and a core-hole run, 2 runs: 4.9 min (27 atoms, 4×4×4 k-mesh) and 13 min (48 atoms, 3×3×3 k-mesh) on 16 vCPUs (AMD EPYC).", "Together these used 5.1 vCPU-hours.", "Its runs, timed or not, include those on its reference."]}}